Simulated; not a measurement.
{"material": "amorphous Si₇₅Y₂₅ oxide", "nominal_atomic_percent": {"O": 65.22, "Si": 26.09, "Y": 8.7}, "how_its_cells_were_made": "The learned potential PET-MAD-S 1.6 cooled 6 melts of about 100 atoms (starting temperature 3800 to 4400 K) at 83 to 96 K/ps, with its pressure corrected to DFT's, to 45% of their starting temperature, and then to 300 K in a few ps. VASP, in r²SCAN+rVV10 without spin, then relaxed each glass's atoms and volume at 0 K. Springs kept the hot anions from pairing. So fast a quench leaves more disorder than a real glass has, and the composition may really crystallise or unmix.", "cell": "Number 2 of 6. One cell's values scatter about the glass's.", "atoms_in_the_cell": {"O": 67, "Si": 26, "Y": 10}, "structure": {"method": "A learned potential's quench, last relaxed in r²SCAN+rVV10 by our DFT code.", "cubic_cell_side_angstrom": 11.197, "positions_angstrom": {"O": [[6.99, 7.36, 2.52], [6.49, 7.25, 5.16], [1.65, 0.28, 2.76], [3.76, 11.0, 1.33], [0.92, 6.72, 9.48], [0.64, 5.48, 7.21], [4.23, 4.98, 5.95], [3.6, 6.95, 4.26], [7.18, 8.18, 8.45], [6.87, 2.08, 9.71], [5.79, 0.48, 5.63], [8.34, 0.66, 1.87], [8.06, 5.45, 4.22], [2.51, 8.27, 7.96], [2.11, 1.8, 8.22], [9.5, 8.67, 8.87], [4.52, 2.15, 7.65], [10.48, 0.88, 3.53], [10.59, 2.77, 7.62], [7.82, 7.19, 11.18], [10.16, 8.6, 6.4], [7.99, 9.67, 6.65], [5.03, 8.98, 7.33], [5.5, 4.14, 10.65], [0.74, 9.34, 9.6], [2.82, 8.19, 10.55], [0.83, 6.76, 1.9], [4.6, 8.44, 1.2], [1.5, 2.45, 4.13], [8.41, 9.31, 1.42], [8.69, 6.74, 7.11], [4.0, 0.85, 9.91], [2.31, 8.77, 2.94], [4.64, 9.42, 3.57], [3.33, 10.83, 7.67], [1.38, 0.86, 0.29], [0.89, 0.12, 5.41], [8.13, 4.32, 10.72], [6.47, 10.86, 8.68], [5.57, 5.35, 3.67], [10.5, 5.04, 3.38], [3.1, 4.44, 3.56], [4.08, 2.1, 4.35], [6.46, 1.65, 3.37], [1.22, 3.97, 9.27], [6.25, 5.47, 8.55], [10.47, 4.88, 0.79], [11.13, 9.29, 2.03], [6.15, 10.51, 1.69], [4.98, 6.63, 10.52], [6.79, 2.5, 0.98], [9.62, 3.79, 5.36], [8.59, 3.21, 2.84], [6.28, 3.03, 5.61], [3.67, 5.04, 8.84], [3.16, 9.16, 5.58], [8.02, 3.67, 7.45], [0.35, 7.69, 4.25], [5.24, 9.21, 10.03], [3.05, 2.3, 1.93], [10.6, 11.0, 8.02], [9.45, 6.94, 2.07], [8.7, 1.42, 6.33], [10.11, 2.57, 10.77], [7.78, 10.13, 3.87], [10.06, 10.88, 10.5], [10.11, 5.1, 9.44]], "Si": [[0.82, 0.94, 4.05], [3.32, 8.51, 4.13], [2.93, 2.84, 3.47], [4.38, 8.06, 10.85], [3.53, 1.09, 8.39], [9.17, 4.27, 3.91], [2.46, 0.85, 1.46], [4.67, 9.83, 1.99], [6.07, 9.3, 8.59], [8.18, 7.68, 1.42], [10.68, 5.91, 1.98], [3.41, 9.34, 7.16], [6.86, 3.3, 10.75], [9.8, 4.1, 10.75], [8.79, 8.42, 7.36], [9.29, 2.9, 6.74], [7.68, 10.41, 2.33], [5.01, 5.29, 9.6], [7.58, 2.06, 2.33], [0.77, 8.18, 2.78], [4.09, 5.41, 4.4], [1.72, 8.1, 9.38], [0.47, 5.3, 8.82], [6.78, 6.44, 3.81], [5.62, 1.83, 4.76], [10.46, 9.95, 9.25]], "Y": [[0.21, 1.65, 9.27], [10.61, 6.59, 5.76], [5.81, 0.37, 10.68], [2.68, 3.81, 7.49], [6.73, 1.64, 7.47], [8.14, 6.34, 9.31], [10.73, 0.03, 1.36], [6.55, 5.07, 6.42], [6.33, 9.54, 5.33], [10.02, 10.83, 5.86]]}}, "density": {"method": "The volume that VASP's r²SCAN+rVV10 gave after the learned potential's quench.", "known_error": "It was 4% from the measured density (root mean square) in 45 oxide glasses and dense films.", "g_per_cm3": 3.18}, "thermal_conductivity": {"method": "Calculated by the harmonic theory of Allen and Feldman, in r²SCAN+rVV10 without spin, by our plane-wave PAW DFT code. That relaxed the cell's atoms again at its volume, to 0.003 eV/Å, and found its force constants by perturbation theory, at 500 eV and Γ. They were interpolated to 4×4×4 wavevectors, with the long-ranged forces of the Born charges. A mode's diffusivity sums its couplings to the others by the heat flux, and we gave that sum's delta function a Gaussian's standard deviation of 1.3 meV, which is four spacings of the lower half of the modes. The modes have Bose–Einstein statistics, and the structure is frozen at every temperature. Anharmonicity, the long free paths of sound waves, any electrons' heat and a film's interfaces are left out.", "known_error": "It usually reads low, and it failed its check on films. For about 55 bulk oxide glasses at room temperature, it gave a median 0.8 of the measured value, and 0.65 to 1.1 for eight in ten. About a quarter of those were measured as diffusivities, which we multiplied by our own heat capacities. For 19 oxide and nitride films the median was 0.8 too, but that range was 0.5 to 1.6, and it predicted the changes between one laboratory's films no better than assuming none. In–Zn and In–Ga–Zn oxides read 0.45 to 0.75, and no oxide of Hf or Zr could be checked. Other temperatures are nearly unchecked, and the cold values can be much lower still, as Si₃N₄'s was at 100 K.", "cautions": ["Some of these results are doubtful; see the notes after them."], "at_300_k_w_per_m_k": 0.769, "along_x_y_and_z_at_300_k_w_per_m_k": [0.717, 0.837, 0.755], "by_temperature_w_per_m_k": {"100 K": 0.426, "150 K": 0.562, "200 K": 0.654, "250 K": 0.72, "300 K": 0.769, "400 K": 0.837, "500 K": 0.88, "600 K": 0.908}, "notes_on_the_results": {"cautions": ["In this cell, some interpolated modes away from Γ are imaginary, and are left out."]}}, "dielectric_response": {"method": "Perturbation theory in r²SCAN+rVV10 by our DFT code, on a shifted 2×2×2 mesh, with the ions' part from the harmonic modes at Γ. One soft mode can dominate that part in a cell.", "known_error": "These weren't themselves checked against measurements. In 356 oxide cells both constants were a median 2% above those of a method in VASP, whose static constant erred by about 25% against measured oxides. That one was 1.6 to 1.8 times too high for five of nine films with much La or Zr, and only 0.4 to 0.6 of the four highest measured constants, those of Nb₂O₅, SrTa₂O₆, LaLuO₃ and a bismuth borate.", "electronic_dielectric_constant": 2.67, "static_dielectric_constant": 7.4, "mean_born_charges_e": {"O": -1.81, "Si": 3.27, "Y": 3.59}}, "run_times": ["r²SCAN+rVV10 relaxation, perturbation theory with a field and Allen–Feldman sums in our DFT code (103 atoms): 558 s on 16 vCPUs (AMD EPYC)."]}